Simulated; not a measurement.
{"formula": "Zr3TiAs2", "space_group": "Immm", "property": "magnetic ground state among collinear orders", "method": {"name": "r²SCAN", "program": "dft", "known_error": "On metals with no moment on V to Ni or in an f shell in our tests, it told rightly whether a magnet has a net moment or is an antiferromagnet in 4 of 7, gave moments to 7 of 18 that have no magnetic order, and made weak magnets' moments several times too large. Its competing phases and elements may have used any of our builds. Put on one zero, their energies agreed within 0.13 meV per atom in nine of ten, but about one magnetic run in fifty ended in another state."}, "notes": ["The moments are spins alone, and a site's is that within a sphere whose radius is about 0.4 of its atom's shortest bond."], "caution": "Some of these results are doubtful; see the notes after them.", "values": {"magnetic_order": "antiferromagnetic", "kind_of_order_is_decided_in_this_method": true, "net_moment_μB_per_formula_unit": 0.0, "site_moments_μB": {"Ti": [0.55, -0.55]}, "list_of_orders": [{"order": "the ground state's order (spins opposed in all of the Ti–Ti pairs at 3.81 Å and none at 3.90 Å)", "energy_meV_per_magnetic_atom": -15.6}, {"order": "spins opposed in none of the Ti–Ti pairs at 3.81 Å and all at 3.90 Å", "energy_meV_per_magnetic_atom": -11.0}, {"order": "no moments", "energy_meV_per_magnetic_atom": 0}]}, "structure": {"cell": {"a": 3.813, "b": 3.923, "c": 15.06}, "sites": [["Zr", "2a", 0, 0, 0], ["Zr", "4j", 0.5, 0, 0.179], ["Ti", "2c", 0.5, 0.5, 0], ["As", "4j", 0.5, 0, 0.3661]], "relaxed_in": "r²SCAN", "starting_structure": "a calculated one from the Alexandria database"}, "ground_state": {"method": "r²SCAN", "program": "dft", "energy_above_hull_meV_per_atom": 20}, "notes_on_the_results": {"notes": ["By their coarse meshes of k-points, the list's energies can be several meV off.", "Spins are opposed in all of the Ti–Ti pairs at 3.81 Å and in none at 3.92 Å. The spins form alternating (101) layers, 3.7 Å apart. Only some starts reach its moments, and DFT often gives such a metal moments that the real one lacks, so this one's may not be real.", "This is the lowest state found from eight collinear starts. The list's distances and energies, per Ti, are from rougher runs with fewer k-points, on the structure relaxed from parallel spins. With the two compared states relaxed and with the full k-points, this state lies 16.8 meV per Ti below the state without moments."]}}